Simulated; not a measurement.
{"guest": "Ti", "face": "TaSi₂(10-12)", "about": "Ti in place of Ta, from the face inwards. That bears on whether it gathers at the face of a growing film of TaSi2, or is buried in it. The face was cut from the crystal with a = 4.80, c = 6.59 Å, with Si outermost.", "method": "Plane-wave PAW DFT in VASP 6.6.1, with its usual datasets at 450 eV. rev-vdW-DF2 made the structures, from the proposals of the learned potential PET-MAD. RPBE, BEEF-vdW and r²SCAN+rVV10 are single points on those, with all lengths scaled to each one's own lattice. The face is an ideal one, in a small cell with no other defect, and energies are electronic unless they say otherwise. The slab is Ta24Si52, 10.2 Å thick with its lowest 24 atoms held, in a cell of 1.02 nm² by 23.9 Å. Its k-mesh is 2×2 shifted for structures and 4×3 shifted for energies, which are extrapolated from a Gaussian smearing of 0.2 eV, and have a dipole correction. The slab's runs have no spin, and each state was tested for a magnet from one start in rev-vdW-DF2. As the clean slab relaxed, an atom moved by 0.37 Å from the ideal cut. Against rev-vdW-DF2's, lengths are +0.6% in RPBE, +0.0% in BEEF-vdW, -0.5% in r²SCAN+rVV10. The guest is counted from solid Ti, and the atom that it replaces from solid Ta, which needn't be in equilibrium with this compound.", "search": "One Ta atom was replaced in each of 4 of its planes. At each site, PET-MAD relaxed 32 starts up to 1.5 Å off the site, and DFT the lowest one or two that stayed within 2.4 Å of it and left the other atoms on theirs. Any structure in which whole planes of the film had slid was set aside, even if lower, since these values are for the unfaulted film. The guest may be lower between the atoms, on top of the face, or where a neighbour has filled the site, none of which is sought here, and nor is any barrier.", "known_errors": ["Our check against measurements, mostly quoted ones, had only lone atoms in pure metals, with no halogen and only two on a lattice site. It added the interstitials' zero-point energies. For the deepest H's energy against the enthalpy of solution in the bulk, in 14 cases (H), rev-vdW-DF2 was off by a mean 0.11 eV (24% of their mean size), and by 21% in the changes between them, which met our mark. The first figure is 42% in RPBE, 52% in BEEF-vdW and 23% in r²SCAN+rVV10. For the face's state against the deepest, beside the enthalpy of segregation, in 15 cases (C, S, Si and H), rev-vdW-DF2 was off by a mean 0.29 eV (23% of their mean size), and by 56% in the changes between them, which missed our mark. The first figure is 25% in RPBE, 25% in BEEF-vdW and 30% in r²SCAN+rVV10. Those on a lattice site were off by 0.70 eV (50%) and 0.75 eV (79%), against measurements that we had marked beforehand as weak.", "In random samples, the differences between a case's states and tops moved by a mean 0.01 eV (1% of their mean size) and at most 0.10 eV, in 174 cases, with two more k-points each way in rev-vdW-DF2. Lone atoms' formation energies then moved by a mean 0.01 eV (1% of their mean size) and at most 0.14 eV, in 171 cases. The Bader charges' grid wasn't tested.", "Our DFT code, a second code with its own datasets, differed on the energies between states and tops by a mean 0.02 eV (1% of their mean size) and at most 0.14 eV, in 122 cases, and in r²SCAN+rVV10 by a mean 0.02 eV (1% of their mean size) and at most 0.15 eV, in 122 cases. It didn't repeat the formation energies.", "On lattice sites, a larger slab moved those differences in rev-vdW-DF2 by a mean 0.11 eV (13% of their mean size) and at most 0.53 eV, in 18 cases, and the formation energies by a mean 0.09 eV (5% of their mean size) and at most 0.59 eV, in 20 cases.", "Between the atoms, a larger slab moved those differences in rev-vdW-DF2 by a mean 0.08 eV (4% of their mean size) and at most 0.37 eV, in 9 cases, and the formation energies by a mean 0.05 eV (4% of their mean size) and at most 0.20 eV, in 9 cases.", "With three times the starts, on the same potential, 1 of 119 states and 1 of 15 tops were new or over 0.05 eV lower."], "sites": [{"site_under_the_outermost_atoms_Å": 0.8, "the_guest_lies": "in the site", "formation_energy_eV": {"rev-vdW-DF2": -0.38, "RPBE": -0.29, "BEEF-vdW": -0.33, "r²SCAN+rVV10": -0.31, "range": "0.09 eV, 27% of their mean size", "signs": "agree"}, "energy_over_that_at_4.2_Å_eV": {"rev-vdW-DF2": -0.14, "RPBE": -0.13, "BEEF-vdW": -0.16, "r²SCAN+rVV10": -0.13, "range": "0.03 eV, 21% of their mean size", "signs": "agree"}, "in_rev-vdW-DF2": {"move_off_the_site_Å": 0.04, "height_over_the_clean_face's_outermost_atoms_Å": -0.74, "nearest_neighbours_Å": {"Si": [2.54, 2.55, 2.56, 2.64, 2.71, 2.71, 2.72, 2.74], "Ta": [3.23, 3.24]}, "bader_charge_e": 1.12, "largest_move_of_a_film_atom_Å": 0.05, "it_and_its_neighbours_Å": "Ti 0.00 0.00 -0.74; Si 0.26 2.42 -0.01; Si 1.18 -1.94 -1.92; Si -1.20 -0.76 -2.87; Si 2.37 -0.91 -0.01; Si -2.44 -0.93 -0.02; Si -0.08 2.14 -2.40; Si 2.36 1.18 -1.39; Si -2.39 1.16 -1.40; Ta -1.21 -2.96 -1.22; Ta 1.21 0.30 -3.73"}}, {"site_under_the_outermost_atoms_Å": 1.2, "the_guest_lies": "in the site", "formation_energy_eV": {"rev-vdW-DF2": -0.43, "RPBE": -0.34, "BEEF-vdW": -0.37, "r²SCAN+rVV10": -0.36, "range": "0.09 eV, 24% of their mean size", "signs": "agree"}, "energy_over_that_at_4.2_Å_eV": {"rev-vdW-DF2": -0.18, "RPBE": -0.18, "BEEF-vdW": -0.2, "r²SCAN+rVV10": -0.19, "range": "0.02 eV, 11% of their mean size", "signs": "agree"}, "in_rev-vdW-DF2": {"move_off_the_site_Å": 0.03, "height_over_the_clean_face's_outermost_atoms_Å": -1.18, "nearest_neighbours_Å": {"Si": [2.55, 2.56, 2.66, 2.66, 2.67, 2.69, 2.8, 2.83], "Ta": [3.22, 3.22, 3.29]}, "bader_charge_e": 1.14, "largest_move_of_a_film_atom_Å": 0.06, "it_and_its_neighbours_Å": "Ti 0.00 0.00 -1.18; Si -1.21 -1.93 -2.35; Si 1.22 -0.86 -3.26; Si -2.37 0.96 -1.90; Si 2.38 0.96 -1.90; Si -1.21 2.06 0.00; Si -2.35 -1.03 -0.37; Si -0.02 2.21 -2.91; Si 2.49 -1.08 -0.38; Ta 1.20 2.95 -0.78; Ta -1.19 0.24 -4.17; Ta 1.17 -3.04 -1.59"}}, {"site_under_the_outermost_atoms_Å": 3.3, "the_guest_lies": "in the site", "formation_energy_eV": {"rev-vdW-DF2": -0.32, "RPBE": -0.25, "BEEF-vdW": -0.25, "r²SCAN+rVV10": -0.27, "range": "0.07 eV, 26% of their mean size", "signs": "agree"}, "energy_over_that_at_4.2_Å_eV": {"rev-vdW-DF2": -0.08, "RPBE": -0.08, "BEEF-vdW": -0.08, "r²SCAN+rVV10": -0.09, "range": "0.01 eV, of values near zero", "signs": "agree"}, "in_rev-vdW-DF2": {"move_off_the_site_Å": 0.01, "height_over_the_clean_face's_outermost_atoms_Å": -3.31, "nearest_neighbours_Å": {"Si": [2.57, 2.58, 2.6, 2.63, 2.69, 2.7, 2.71, 2.81, 2.82, 2.84], "Ta": [3.2, 3.24, 3.24, 3.27]}, "bader_charge_e": 1.13, "largest_move_of_a_film_atom_Å": 0.06, "it_and_its_neighbours_Å": "Ti 0.00 0.00 -3.31; Si -1.17 -0.77 -5.47; Si 1.19 -1.91 -4.56; Si 0.00 2.41 -2.35; Si 0.03 0.36 -0.71; Si -2.30 1.12 -4.15; Si -0.04 2.13 -4.97; Si 2.32 -1.10 -2.44; Si 0.01 -2.08 -1.43; Si -2.44 -1.10 -2.44; Si 2.46 1.12 -4.16; Ta -1.17 -2.95 -3.74; Ta 1.22 0.26 -6.30; Ta 2.39 1.36 -1.59; Ta -2.42 1.36 -1.58"}}, {"site_under_the_outermost_atoms_Å": 4.2, "the_guest_lies": "in the site", "formation_energy_eV": {"rev-vdW-DF2": -0.24, "RPBE": -0.17, "BEEF-vdW": -0.17, "r²SCAN+rVV10": -0.17, "range": "0.07 eV, 37% of their mean size", "signs": "agree"}, "in_rev-vdW-DF2": {"move_off_the_site_Å": 0.01, "height_over_the_clean_face's_outermost_atoms_Å": -4.16, "nearest_neighbours_Å": {"Si": [2.58, 2.59, 2.6, 2.63, 2.7, 2.71, 2.71, 2.8, 2.82, 2.82], "Ta": [3.19, 3.25, 3.27, 3.29]}, "bader_charge_e": 1.13, "largest_move_of_a_film_atom_Å": 0.05, "it_and_its_neighbours_Å": "Ti 0.00 0.00 -4.16; Si 1.15 1.94 -2.92; Si -0.07 -2.46 -4.99; Si 0.02 -0.28 -6.75; Si -1.19 0.76 -1.95; Si 2.31 1.11 -5.01; Si -2.32 -1.09 -3.29; Si 0.04 2.11 -5.87; Si -0.04 -2.16 -2.38; Si 2.44 -1.10 -3.28; Si -2.45 1.11 -5.02; Ta 1.19 -0.23 -1.21; Ta 2.38 -1.38 -5.88; Ta -2.42 -1.38 -5.88; Ta -1.21 3.03 -3.74"}}], "run_times": ["rev-vdW-DF2 single points on a crystal at several volumes in VASP, 3 runs (1 to 9 atoms): 398 to 716 s each on 16 vCPUs (AMD EPYC).", "RPBE single points on a crystal at several volumes in VASP, 3 runs (1 to 9 atoms): 25 to 119 s each on 16 vCPUs (AMD EPYC).", "BEEF-vdW single points on a crystal at several volumes in VASP, 3 runs (1 to 9 atoms): 386 to 758 s each on 16 vCPUs (AMD EPYC).", "r²SCAN+rVV10 single points on a crystal at several volumes in VASP, 3 runs (1 to 9 atoms): 97 to 454 s each on 16 vCPUs (AMD EPYC).", "a search with the learned potential PET-MAD, 5 runs (76 atoms): 44 to 73 s each on 16 vCPUs (AMD EPYC).", "rev-vdW-DF2 relaxation of a slab in VASP, with the learned potential PET-MAD choosing the steps, 6 runs (76 atoms): 519 to 951 s each on 16 vCPUs (AMD EPYC, Intel Xeon).", "rev-vdW-DF2 single point on a slab in VASP, with Bader's charges by critic2, 5 runs (76 atoms): 483 to 870 s each on 16 vCPUs (AMD EPYC).", "RPBE, BEEF-vdW and r²SCAN+rVV10 single points on a slab in VASP, 5 runs (76 atoms): 2,174 to 4,330 s each on 16 vCPUs (AMD EPYC, Intel Xeon).", "rev-vdW-DF2 test for spin in VASP, 5 runs (76 atoms): 713 to 817 s each on 16 vCPUs (AMD EPYC, Intel Xeon)."]}